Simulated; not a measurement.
{"formula": "Ba2P2Se6", "space_group": "P2_1/c", "property": "point defect", "of": {"defect": "interstitial H"}, "method": {"name": "HSE06 supercell at one k-point, with the atoms held where r²SCAN+rVV10 left them after a search in PBEsol, and corrected for its size", "program": "VASP 6.6.1, with our DFT code for the band gap and the permittivities, and pydefect 0.10.1 for the correction", "known_error": "Hydrogen's levels were 0.09 eV from measured ones on average in eight semiconductors, though in wide gaps it came out deep where a shallow state is also seen."}, "notes": ["Charges from +1 to −3 were calculated, in a supercell of 60 atoms whose images lie 10.6 Å apart. There, at one mean-value k-point, away from Γ, VASP relaxed 19 defect structures with PBEsol, and then, with r²SCAN+rVV10, the best at each charge that the defect held. A relaxation stops, often at its first step in the second functional, once it is predicted to gain under 4 meV more in the first or 8 meV in the second, and that gain is counted. One that runs out of steps may have up to 50 meV left. The size correction (after Kumagai and Oba) uses a static permittivity of 8.8 to 10.3 by axis.", "The study in r²SCAN has these doubts. A charge more negative than −1 would be unusual for this defect, and isn't counted. Its last electrons may be trapped on the host's atoms beside it. Whether a charge more negative than −1 is stable isn't known, since that turns on an energy that this method can't give. The hybrid ran only on its structures, so a level beside a charge of −3 isn't settled here either.", "Only its likeliest places were calculated, so a lower one may have been missed. Only the nearest neighbours are listed, so longer bonds may be left out.", "The remaining notes are on the crystal's structure and ground state.", "The gap in r²SCAN+rVV10 is typically 20 to 30% too narrow, by our tests."], "caution": "Some of these results are doubtful; see the notes after them.", "structure": {"cell": {"a": 7.045, "b": 7.857, "c": 12.437, "beta": 123.68}, "sites": [["Ba", "4e", 0.2099, 0.0921, 0.2499], ["P", "4e", 0.1049, 0.6117, 0.0598], ["Se", "4e", 0.1455, 0.2022, 0.9633], ["Se", "4e", 0.2839, 0.7063, 0.9734], ["Se", "4e", 0.3257, 0.5175, 0.2571]], "relaxed_in": "r²SCAN+rVV10", "starting_structure": "a measured one from the Crystallography Open Database"}, "values": {"host_band_gap_eV": 3.13, "stable_charges": [1, -1], "further_charges_may_be_stable": true, "transition_levels": [{"charges": "+1/-1", "above_valence_band_eV": 1.67, "below_conduction_band_eV": 1.46}]}, "ground_state": {"method": "r²SCAN+rVV10", "program": "our DFT code", "energy_above_hull_meV_per_atom": 0, "magnetic_order": "none"}, "notes_on_the_results": {"notes": ["VASP then ran HSE06 on five of the defect's structures and on the perfect cell, with the atoms held. Those are the states that were stable in r²SCAN or might become so, and the hybrid hasn't tested any other charge. The valence-band top is the perfect cell's highest level, moved by r²SCAN's step from its k-point to the true top, and the gap of 3.1 eV is HSE06's by our DFT code.", "As the Fermi level rises through the gap, the defect's charge goes from +1 to −1. (+1/−1) lies 1.67 eV above the valence-band top and 1.46 eV below the conduction-band bottom. It takes more than one electron at once (negative U), and there the charge 0 lies 0.46 eV higher.", "Counting from the valence-band top, the study from r²SCAN+rVV10's energies, in the same gap, has (+1/−1) at 1.60 eV; (−1/−3) at 3.07 eV. Not all of that study's levels are settled.", "At a charge of +1, it has 1 Se at 1.51 Å. At a charge of −1, it has 1 P at 1.44 Å.", "HSE06 often makes so wide a gap too narrow, by a few tenths of an eV or, in the widest, by over 2 eV, so levels may lie further from one edge or both than is given, and one just inside the true gap may be missed.", "The remaining notes are on the crystal's structure and ground state.", "Learned potentials relaxed some other structures of this formula and put them higher, and DFT didn't calculate them, so one may still be lower."]}, "run_times": {"this_property": ["Our DFT code, r²SCAN single point, 2 runs (20 atoms): 11 s (24 k-points) and 58 s (72 k-points) on 4 vCPUs (Intel Xeon).", "Our DFT code, r²SCAN single point with band energies, 2 runs (20 atoms, 24 k-points): 19 s (bands at 65 k-points) and 27 s (bands at 55 k-points) on 16 vCPUs (AMD EPYC).", "Our DFT code, r²SCAN single point with band energies, 2 runs (20 atoms): 26 s (24 k-points, bands at 15 k-points) and 27 s (36 k-points, bands at 4 k-points) on 4 vCPUs.", "Our DFT code, HSE06 single point with band energies (20 atoms, 24 k-points, bands at 3 k-points): 3.5 min on 32 vCPUs (AMD EPYC).", "Our DFT code, r²SCAN DFPT Γ-point phonons, permittivity and Born charges with their ground state (20 atoms, 36 k-points, further k-points of its own for the field's response): 2.4 min on 16 vCPUs (AMD EPYC).", "pydefect, finite-size charge corrections, 25 runs: 2 to 3 s each on 4 vCPUs (AMD EPYC), summing to 59 s.", "Its runs, timed or not, include those on the perfect crystal, and the semilocal search for the defect's structures."]}}